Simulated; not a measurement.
{"series": "decomposition of an adsorbed fragment, as the site changes (reaction: BH* → B* + H*; crystal: Si₀.₅Ge₀.₅; face: (001)-2×1; cover of the other sites: none; strain: that of growth on Si)", "what_changes": "the site", "about": "These values are gathered from the members' own records, and the series may have further members that aren't given here. A pair of members is compared in the methods that have both. The methods disagree on it if two put it in opposite orders, each by more than any stated margin, and it's otherwise too close to tell if one is within that margin. Signs are counted likewise. A percentage is null where the mean size is within the margin. Agreement between methods doesn't show that they're right.", "quantities": [{"quantity": "the barrier from the lowest earlier minimum on the surface to the saddle, in eV", "methods_and_checks": ["Plane-wave PAW DFT on slabs in the DFT code, with no zero-point terms. A learned potential proposed the structures, r²SCAN+rVV10 converged them, and any other method is a single point on those. This sort of step missed our check against measurements. Against a barrier that we estimated from the measured lifetime of SiH₃ on Si(001) and an assumed prefactor, with zero-point terms added and the lowest of our mechanisms, r²SCAN+rVV10 was 0.34 eV too low (36% of its size). On the same structures the error was 0.34 eV (37%) in HSE06-D3(BJ), 0.53 eV (56%) in rev-vdW-DF2, 0.40 eV (43%) in RPBE. RPBE has no dispersion term, so can put a state that dispersion binds, as it does a large adsorbed molecule, far too high. The methods' agreement is therefore also counted without it."], "members": [{"member": "bridging neighbouring atoms of two dimers in one row (Si and Si)", "note": "Its own record lists a doubt.", "r²SCAN+rVV10": 2.05, "HSE06-D3(BJ)": 2.19, "rev-vdW-DF2": 1.95, "RPBE": 1.96}, {"member": "bridging the two atoms of one dimer (Si and Si)", "note": "Its own record lists a doubt. ", "r²SCAN+rVV10": 1.6, "HSE06-D3(BJ)": 1.75, "rev-vdW-DF2": 1.44, "RPBE": 1.49}], "agreement": {"margin": 0.03, "all methods but RPBE": {"on_each_member's_sign": {"agree": 2, "disagree": 0}, "on_each_pair's_order": {"agree": 1, "disagree": 0}}, "all methods": {"on_each_member's_sign": {"agree": 2, "disagree": 0}, "on_each_pair's_order": {"agree": 1, "disagree": 0}}, "HSE06-D3(BJ) against r²SCAN+rVV10": {"on_each_member's_sign": {"agree": 2, "disagree": 0}, "on_each_pair's_order": {"agree": 1, "disagree": 0}, "mean_difference": 0.145, "mean_absolute_difference_as_percent_of_the_mean_size": 7.9, "mean_absolute_difference_in_changes_between_members_as_percent_of_their_mean_size": 2.2}, "rev-vdW-DF2 against r²SCAN+rVV10": {"on_each_member's_sign": {"agree": 2, "disagree": 0}, "on_each_pair's_order": {"agree": 1, "disagree": 0}, "mean_difference": -0.13, "mean_absolute_difference_as_percent_of_the_mean_size": 7.1, "mean_absolute_difference_in_changes_between_members_as_percent_of_their_mean_size": 13.3}, "RPBE against r²SCAN+rVV10": {"on_each_member's_sign": {"agree": 2, "disagree": 0}, "on_each_pair's_order": {"agree": 1, "disagree": 0}, "mean_difference": -0.1, "mean_absolute_difference_as_percent_of_the_mean_size": 5.5, "mean_absolute_difference_in_changes_between_members_as_percent_of_their_mean_size": 4.4}}}, {"quantity": "the largest rise on the whole way from the reactants to the products, any desorption included, in eV", "methods_and_checks": ["Plane-wave PAW DFT on slabs in the DFT code, with no zero-point terms. A learned potential proposed the structures, r²SCAN+rVV10 converged them, and any other method is a single point on those. This sort of step missed our check against measurements. Against a barrier that we estimated from the measured lifetime of SiH₃ on Si(001) and an assumed prefactor, with zero-point terms added and the lowest of our mechanisms, r²SCAN+rVV10 was 0.34 eV too low (36% of its size). On the same structures the error was 0.34 eV (37%) in HSE06-D3(BJ), 0.53 eV (56%) in rev-vdW-DF2, 0.40 eV (43%) in RPBE. RPBE has no dispersion term, so can put a state that dispersion binds, as it does a large adsorbed molecule, far too high. The methods' agreement is therefore also counted without it."], "members": [{"member": "bridging neighbouring atoms of two dimers in one row (Si and Si)", "note": "Its own record lists a doubt.", "r²SCAN+rVV10": 2.05, "HSE06-D3(BJ)": 2.19, "rev-vdW-DF2": 1.95, "RPBE": 1.96}, {"member": "bridging the two atoms of one dimer (Si and Si)", "note": "Its own record lists a doubt. ", "r²SCAN+rVV10": 1.6, "HSE06-D3(BJ)": 1.75, "rev-vdW-DF2": 1.44, "RPBE": 1.49}], "agreement": {"margin": 0.03, "all methods but RPBE": {"on_each_member's_sign": {"agree": 2, "disagree": 0}, "on_each_pair's_order": {"agree": 1, "disagree": 0}}, "all methods": {"on_each_member's_sign": {"agree": 2, "disagree": 0}, "on_each_pair's_order": {"agree": 1, "disagree": 0}}, "HSE06-D3(BJ) against r²SCAN+rVV10": {"on_each_member's_sign": {"agree": 2, "disagree": 0}, "on_each_pair's_order": {"agree": 1, "disagree": 0}, "mean_difference": 0.145, "mean_absolute_difference_as_percent_of_the_mean_size": 7.9, "mean_absolute_difference_in_changes_between_members_as_percent_of_their_mean_size": 2.2}, "rev-vdW-DF2 against r²SCAN+rVV10": {"on_each_member's_sign": {"agree": 2, "disagree": 0}, "on_each_pair's_order": {"agree": 1, "disagree": 0}, "mean_difference": -0.13, "mean_absolute_difference_as_percent_of_the_mean_size": 7.1, "mean_absolute_difference_in_changes_between_members_as_percent_of_their_mean_size": 13.3}, "RPBE against r²SCAN+rVV10": {"on_each_member's_sign": {"agree": 2, "disagree": 0}, "on_each_pair's_order": {"agree": 1, "disagree": 0}, "mean_difference": -0.1, "mean_absolute_difference_as_percent_of_the_mean_size": 5.5, "mean_absolute_difference_in_changes_between_members_as_percent_of_their_mean_size": 4.4}}}, {"quantity": "the reaction energy, in eV", "methods_and_checks": ["Plane-wave PAW DFT on slabs in the DFT code, with no zero-point terms. A learned potential proposed the structures, r²SCAN+rVV10 converged them, and any other method is a single point on those. This sort of step missed our check against measurements. Against a barrier that we estimated from the measured lifetime of SiH₃ on Si(001) and an assumed prefactor, with zero-point terms added and the lowest of our mechanisms, r²SCAN+rVV10 was 0.34 eV too low (36% of its size). On the same structures the error was 0.34 eV (37%) in HSE06-D3(BJ), 0.53 eV (56%) in rev-vdW-DF2, 0.40 eV (43%) in RPBE. RPBE has no dispersion term, so can put a state that dispersion binds, as it does a large adsorbed molecule, far too high. The methods' agreement is therefore also counted without it."], "members": [{"member": "bridging neighbouring atoms of two dimers in one row (Si and Si)", "note": "Its own record lists a doubt.", "r²SCAN+rVV10": 0.62, "HSE06-D3(BJ)": 0.78, "rev-vdW-DF2": 0.7, "RPBE": 0.69}, {"member": "bridging the two atoms of one dimer (Si and Si)", "note": "Its own record lists a doubt.", "r²SCAN+rVV10": 0.6, "HSE06-D3(BJ)": 0.68, "rev-vdW-DF2": 0.57, "RPBE": 0.61}], "agreement": {"margin": 0.03, "all methods but RPBE": {"on_each_member's_sign": {"agree": 2, "disagree": 0}, "on_each_pair's_order": {"agree": 0, "disagree": 0, "too_close_to_tell": 1}}, "all methods": {"on_each_member's_sign": {"agree": 2, "disagree": 0}, "on_each_pair's_order": {"agree": 0, "disagree": 0, "too_close_to_tell": 1}}, "HSE06-D3(BJ) against r²SCAN+rVV10": {"on_each_member's_sign": {"agree": 2, "disagree": 0}, "on_each_pair's_order": {"agree": 0, "disagree": 0, "too_close_to_tell": 1}, "mean_difference": 0.12, "mean_absolute_difference_as_percent_of_the_mean_size": 19.7, "mean_absolute_difference_in_changes_between_members_as_percent_of_their_mean_size": null}, "rev-vdW-DF2 against r²SCAN+rVV10": {"on_each_member's_sign": {"agree": 2, "disagree": 0}, "on_each_pair's_order": {"agree": 0, "disagree": 0, "too_close_to_tell": 1}, "mean_difference": 0.025, "mean_absolute_difference_as_percent_of_the_mean_size": 9.0, "mean_absolute_difference_in_changes_between_members_as_percent_of_their_mean_size": null}, "RPBE against r²SCAN+rVV10": {"on_each_member's_sign": {"agree": 2, "disagree": 0}, "on_each_pair's_order": {"agree": 0, "disagree": 0, "too_close_to_tell": 1}, "mean_difference": 0.04, "mean_absolute_difference_as_percent_of_the_mean_size": 6.6, "mean_absolute_difference_in_changes_between_members_as_percent_of_their_mean_size": null}}}]}